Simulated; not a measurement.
{"formula": "V4SiTe4S4", "space_group": "F-43m", "property": "electric field gradients and quadrupole couplings", "method": {"name": "r²SCAN", "program": "dft", "known_error": "In our tests on 74 crystals, none a known magnet or with a U, 83 quadrupole couplings lay typically 10% from the measured ones, but small ones can be far off, and in four salts with nearly degenerate d orbitals Fe's Mössbauer splittings were mostly 1.6 to 3 times too large."}, "notes": ["The gradients are for atoms at rest. Vzz is the tensor's principal value of largest size. A coupling is the size of eQVzz/h, for the isotope's tabulated quadrupole moment Q (Stone, IAEA, INDC(NDS)-0833, 2021).", "Spin–orbit coupling is left out, which can move the gradients at and beside Te. In our tests it moved some heavy elements' by next to nothing, and Bi's in Bi₂Se₃ by over half.", "The gradients are those of the magnetic state, whose order, uneven filling of the orbitals or slight distortion can give a site a gradient or an asymmetry that the structure's symmetry forbids. Where it makes a site's atoms differ, the largest is given. An NQR line leaves out the hyperfine field of that order, which would split it.", "The remaining notes are on the crystal's structure and ground state.", "r²SCAN can choose the wrong magnetic order, or give one to a crystal that really has none."], "caution": "The crystal's structure or ground state is in some doubt; see the notes after the results.", "values": {"sites": {"V": {"Vzz_1e21_V_per_m2": -2.39, "asymmetry": 0.27, "Vzz_axis": "at 60° to its shortest bond (to S)", "isotope": "51V", "quadrupole_coupling_size_MHz": 3.0, "highest_NQR_line_MHz": 0.638}, "Si": {"Vzz_1e21_V_per_m2": 0.058, "asymmetry": 0.0}, "Te": {"Vzz_1e21_V_per_m2": 41.5, "asymmetry": 0.02}, "S": {"Vzz_1e21_V_per_m2": -3.38, "asymmetry": 0.15, "isotope": "33S", "quadrupole_coupling_size_MHz": 5.68, "highest_NQR_line_MHz": 2.85}}}, "structure": {"cell": {"a": 10.699}, "sites": [["V", "16e", 0.4022, 0.4022, 0.4022], ["Si", "4a", 0, 0, 0], ["Te", "16e", 0.1349, 0.1349, 0.1349], ["S", "16e", 0.6168, 0.6168, 0.6168]], "relaxed_in": "r²SCAN", "starting_structure": "a calculated one, made by putting other elements into a structure from the Materials Project or the Crystallography Open Database and relaxing it with the learned potential PET-OMat"}, "ground_state": {"method": "r²SCAN", "program": "dft", "energy_above_hull_meV_per_atom": 69, "magnetic_order": "antiferromagnetic", "kind_of_order_is_decided_in_this_method": false}, "notes_on_the_results": {"notes": ["By Löwdin's projections, V's d orbitals hold 3.81 electrons, and dxy + dx²−y² − (dxz + dyz)/2 − dz² is −0.16, with z along the axis of Vzz. These counts move charge from anions to cations, so they compare only between sites with like neighbours, and to about 0.03 electron. A positive imbalance makes Vzz more positive, but uneven p orbitals, which aren't counted, often outweigh it.", "The remaining notes are on the crystal's structure and ground state.", "The magnetic order is undecided, since the states that were compared may fill their orbitals differently.", "In its magnetic order, a distortion strains the crystal by up to 1.0% and shifts atoms by up to 0.02 Å, which is averaged out in the structure that is given.", "Without a U, the gap in r²SCAN of a compound with moments on an open d shell can be several times too narrow."]}, "run_times": {"this_property": ["r²SCAN single point with electric field gradients (26 atoms, 64 k-points, spin-polarised): 31 s on 16 vCPUs (AMD EPYC).", "r²SCAN single point (26 atoms, 64 k-points, spin-polarised): 51 s on 16 vCPUs (AMD EPYC).", "Together these used 22 vCPU-minutes."]}}